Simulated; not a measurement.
{"formula": "BaLa2Pt", "space_group": "R3m", "property": "relaxed structure and formation energy", "method": {"name": "r²SCAN", "program": "our DFT code", "known_error": "On alloys and other crystals with few anions or none in our tests, it missed measured formation enthalpies by 0.05 eV per atom and volumes by 1.5% on average. Its competing phases and elements may have used any of our builds. Put on one zero, their energies agreed within 0.13 meV per atom in nine of ten, but about one magnetic run in fifty ended in another state."}, "notes": ["A learned potential took the relaxation's first steps, and DFT finished it. No distortion of lower symmetry was looked for, except any that an order of spins or orbitals brings, so the crystal may be unstable against one.", "The values with spin–orbit coupling rest on a further run, with no atom moved and the spins started along c. All the others leave it out. In our tests on six compounds, our DFT code and VASP differed by 0.01 eV per atom on average in the coupling's effect on the formation energy.", "In our tests the cohesive energies of 22 transition metals missed by 0.4 eV per atom on average, and a compound carries its elements' errors in proportion.", "The states at the Fermi level are averaged over about 0.1 eV.", "A label such as La1 counts that element's sites, in the structure's order.", "The formation energy is relative to bcc Ba, double hcp La and fcc Pt."], "structure": {"cell": {"a": 4.365, "c": 30.294}, "sites": [["Ba", "3a", 0, 0, 0], ["La", "3a", 0, 0, 0.2193], ["La", "3a", 0, 0, 0.4522], ["Pt", "3a", 0, 0, 0.8362]], "relaxed_in": "r²SCAN", "before_relaxation": {"source": "a calculated one from the Alexandria database", "space_group": "R3m", "cell": {"a": 4.331, "c": 30.212}, "sites": [["Ba", "3a", 0, 0, 0], ["La", "3a", 0, 0, 0.22], ["La", "3a", 0, 0, 0.451], ["Pt", "3a", 0, 0, 0.8356]]}}, "values": {"formation_energy_eV_per_atom": -0.627, "cohesive_energy_eV_per_atom": 4.52, "band_gap_eV": 0.0, "states_at_fermi_level_per_eV_per_atom": 0.8, "unenhanced_sommerfeld_coefficient_mJ_per_K2_per_mol_of_atoms": 1.9, "density_g_per_cm3": 6.08, "volume_Å3_per_atom": 41.66, "magnetic_order": "ferrimagnetic", "kind_of_order_is_decided_in_this_method": true, "net_moment_μB_per_formula_unit": 0.19, "formation_energy_with_spin_orbit_eV_per_atom": -0.614, "band_gap_with_spin_orbit_eV": 0.0, "states_at_fermi_level_with_spin_orbit_per_eV_per_atom": 0.83, "dimensions_of_bonding": 3, "is_polar": true, "nearest_neighbours_Å": {"La–Pt": 2.94, "Ba–La": 4.28}, "neighbours": {"Ba": "6 La (3 at 4.28 and 3 at 4.39 Å) and 6 Ba at 4.37 Å", "La1": "3 Pt at 2.94 Å, 3 La at 3.95 Å and 3 Ba at 4.28 Å", "La2": "3 Pt at 2.95 Å, 9 La (3 at 3.95 and 6 at 4.37 Å) and 3 Ba at 4.39 Å", "Pt": "6 La (3 at 2.94 and 3 at 2.95 Å) [octahedron, angles 84 to 96°]"}, "energy_above_hull_meV_per_atom": null}, "notes_on_the_results": {"notes": ["The energy above the hull has no value, since the competing phases weren't searched for spins that no one atom holds, which could lower them too. Nor were the elements, so the formation energy may be too low.", "The spin density's absolute value adds up to 1.32 μB per formula unit, and the moments within atomic spheres, without their signs, to 0.07. Before it's relaxed, this state lies 18.6 meV per atom below the one without spin. DFT often gives a metal weak moments that the real one lacks, so this one's may not be real.", "The lowest antiferromagnetic state lies 1.6 meV per atom above this one, with the full k-points and before either is relaxed."]}, "run_times": {"relaxation_and_ground_state": ["The learned potential PET-MAD, first guess at the structure, which DFT may not use (4 atoms): 10 s on 4 vCPUs (Intel Xeon).", "Our DFT code, r²SCAN single point, 10 runs: from 8 s (4 atoms, 242 k-points, light settings) to 82 s (8 atoms, 121 k-points, spin-polarised, light settings) on 4 vCPUs (AMD EPYC), summing to 5.3 min.", "Our DFT code, r²SCAN single point, 3 runs (8 atoms, 128 k-points, spin-polarised, light settings): 18 to 38 s each on 16 vCPUs (AMD EPYC), summing to 93 s.", "Our DFT code, r²SCAN relaxation, 4 runs (4 atoms, spin-polarised): from 18 s (338 k-points, 2 steps) to 94 s (1,350 k-points, 5 steps) on 16 vCPUs (AMD EPYC), summing to 3.6 min.", "Our DFT code, r²SCAN single point, 14 runs: from 18 s (4 atoms, 128 k-points, spin-polarised, light settings) to 5.4 min (4 atoms, 1,350 k-points, spin-polarised) on 4 vCPUs (Intel Xeon), summing to 27 min.", "Our DFT code, r²SCAN relaxation, 2 runs (4 atoms, spin-polarised): 98 s (338 k-points, 5 steps) and 7.7 min (1,350 k-points, 4 steps) on 4 vCPUs (Intel Xeon).", "Our DFT code, r²SCAN single point with band energies (4 atoms, 1,350 k-points, bands at 156 k-points, spin-polarised): 3.8 min on 4 vCPUs (Intel Xeon).", "Our DFT code, r²SCAN single point with density of states (4 atoms, 968 k-points, spin-polarised): 3.5 min on 4 vCPUs (Intel Xeon).", "Our DFT code, r²SCAN+SOC single point with density of states (4 atoms, 968 k-points): 18 min on 16 vCPUs (Intel Xeon).", "Together these used 9.4 vCPU-hours."]}}